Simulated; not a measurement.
{"formula": "Na2Gd2Ti3O10", "space_group": "I4/mmm", "property": "surface energy and band edges", "of": {"face": "(0 0 1)", "termination": "Na, with O at 0.13 Å beneath it as cut"}, "method": {"name": "r²SCAN on a slab, with HSE06 for the band edges that are marked so", "program": "dft", "known_error": "Magnets with a gap are untested, and on ten faces of other crystals ionisation energies were on average 0.8 eV too low in r²SCAN and 0.4 eV off in HSE06, and up to 1.7 and 1.1 too low."}, "notes": ["The slab was started in the crystal's magnetic order, and no other was tried at the face.", "The moments are sizes, for each element's outermost atoms, however deep those lie. Each is within a sphere whose radius is about 0.4 of its atom's shortest bond, so a change in that bond at the face changes the value by that alone.", "The cut breaks 13.9 Na–O (2.27 Å) bonds per nm², for the two new faces together.", "The slab's atoms weren't shaken in DFT, so any distortion that orders the orbitals at the face may have been missed. In our tests with a U on six faces whose ions have a choice of orbitals, shaking lowered two surface energies, by 12 and 23%.", "The slab is bare and stoichiometric. A learned potential (PET-OMat, with Tb for Gd) chose its cut and starting positions, from which r²SCAN relaxed it, with its middle held. A reconstruction may have been missed.", "The remaining notes are on the crystal's structure and ground state.", "The gap in r²SCAN is typically 20 to 30% too narrow, by our tests.", "r²SCAN can choose the wrong magnetic order, or give one to a crystal that really has none."], "caution": "Some of these results are doubtful; see the notes after them.", "values": {"surface_energy_J_per_m2": null, "ionisation_energy_eV": 4.98, "electron_affinity_eV": 2.41, "ionisation_energy_hse06_eV": 5.74, "electron_affinity_hse06_eV": 2.07, "gap_at_face_eV": 2.57, "tensile_surface_stress_averaged_over_directions_N_per_m": 0.6, "outer_atoms_move_out_from_slab_middle_A": {"Na": -0.07}, "moment_within_spheres_of_topmost_atoms_μB": {"Gd": 6.91}, "their_moment_within_spheres_in_the_crystal_μB": {"Gd": 6.91}}, "structure": {"cell": {"a": 3.796, "c": 28.355}, "sites": [["Na", "4e", 0, 0, 0.2878], ["Gd", "4e", 0, 0, 0.4245], ["Ti", "2a", 0, 0, 0], ["Ti", "4e", 0, 0, 0.146], ["O", "4c", 0, 0.5, 0], ["O", "4e", 0, 0, 0.0675], ["O", "4e", 0, 0, 0.2077], ["O", "8g", 0, 0.5, 0.1306]], "relaxed_in": "r²SCAN", "starting_structure": "a calculated one from the Materials Project", "slab": {"atoms": 68, "thickness_A": 28.4, "surface_cell": {"a": 5.37, "b": 5.37, "gamma": 90.0}}}, "ground_state": {"method": "r²SCAN", "program": "dft", "energy_above_hull_meV_per_atom": 77, "magnetic_order": "antiferromagnetic"}, "notes_on_the_results": {"notes": ["Relaxed in a learned potential, the crystal would itself distort in this face's cell. That may have lowered the surface energy by up to 0.61 J/m², so it isn't given as a value. The slab's free planes may have distorted too, so its other values are less sure."]}, "run_times": {"this_property": ["The learned potential PET-OMat, first guess at the structure, which DFT may not use (34 atoms): 9 s on 4 vCPUs (AMD EPYC).", "The learned potential PET-OMat, screening and relaxations of candidate slabs, 6 runs: from 7 s (at most 96 atoms) to 11 min (at most 200 atoms, 8 faces) on 16 vCPUs (AMD EPYC), summing to 24 min.", "r²SCAN relaxation in a fixed cell, 7 runs (spin-polarised, cell with vacuum): from 18 s (34 atoms, 9 k-points, 4 steps) to 30 min (170 atoms, 6 k-points, 18 steps) on 16 vCPUs (Intel Xeon), summing to 58 min.", "r²SCAN single point, 2 runs (34 atoms, spin-polarised, cell with vacuum): 34 s (9 k-points) and 71 s (16 k-points) on 4 vCPUs (Intel Xeon).", "r²SCAN single point, 11 runs (spin-polarised): from 24 s (34 atoms, 32 k-points) to 11 min (170 atoms, 6 k-points, cell with vacuum) on 16 vCPUs (Intel Xeon), summing to 52 min.", "r²SCAN single point with band energies, 3 runs (spin-polarised, cell with vacuum): from 2.0 min (68 atoms, 16 k-points, bands at 28 k-points) to 18 min (170 atoms, 6 k-points, bands at 17 k-points) on 16 vCPUs (Intel Xeon), summing to 35 min.", "r²SCAN single point with band energies (34 atoms, 20 k-points, bands at 1 k-point, spin-polarised): 59 s on 4 vCPUs (Intel Xeon).", "HSE06 single point, 2 runs (34 atoms, spin-polarised): 95 s (20 k-points) and 4.0 min (9 k-points, cell with vacuum) on 16 vCPUs (Intel Xeon).", "Together these used 47 vCPU-hours.", "These runs were for 4 cuts of its faces together."]}}